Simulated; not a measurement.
{"formula": "Ti2V2C3", "space_group": "C2/m", "property": "optical response and colour of a metal", "method": {"name": "r²SCAN", "program": "dft", "known_error": "In our tests on 21 metals, its reflectance near 633 nm missed the measured one by 4 percentage points in the median, but by 19 to 28 in copper, TiN and AuAl₂, and in an earlier test by 38 in VN."}, "notes": ["The spectrum is that of independent particles, without local fields or spin–orbit coupling. The free electrons' damping isn't calculated, but taken as 0.1 eV. The transitions between bands are smeared by 0.1 eV, and their lifetimes, which would smooth peaks and dips, are left out.", "A reflectance is a flat surface's at normal incidence, and the colour is that of its mirror reflection in daylight. They and ε are means over polarisations. The film is free-standing and has that mean ε, and the sunlight is AM1.5G. The sphere is far smaller than the wavelength, and a value for a range is a mean over photon energy. The dip is the lowest clear local minimum from 390 to 750 nm, and its place is only rough.", "The lowest plasmon is taken as the first energy at which ε₁ rises through zero with an ε₂ under 2, or under 5 if that zero is sharp. The strongest peak of energy loss can lie far higher. Over 8 eV ε₁ often grazes zero, so the plasmon can be many eV wide, and another zero could have counted. Its energy hasn't been tested against measurement."], "values": {"unscreened_plasma_energy_of_free_electrons_eV": 3.42, "least_unscreened_plasma_energy_over_polarisations_eV": 2.68, "polarisation_of_plasmon_and_onset": "in the direction in which the crystal conducts best", "lowest_plasmon_eV": 12.53, "interband_onset_eV": null, "reflectance_percent": {"450 nm": 44, "550 nm": 47, "633 nm": 51, "650 nm": 52}, "permittivity_at_633_nm": {"ε1": 2.3, "ε2": 19}, "dip_in_reflectance": {"wavelength_nm": 410, "reflectance_percent": 44}, "interband_ε2": {"0.5 eV": 42, "0.75 eV": 39, "1 eV": 31, "1.25 eV": 28, "1.5 eV": 25, "2 eV": 18, "3 eV": 14, "5 eV": 11}, "colour_CIELAB": {"L*": 74, "a*": 2, "b*": 3, "C*": 4}, "sunlight_absorbed_by_an_opaque_piece_percent": 47, "daylight_through_a_10_nm_film_percent": 27, "width_of_hyperbolic_range_eV": 0.0, "absorption_of_a_small_sphere_in_water_um2_per_um3": {"400 to 700 nm": 13, "700 to 1350 nm": 5.0}, "mean_interband_ε2_from_800_to_2500_nm": 33}, "structure": {"cell": {"a": 10.065, "b": 3.021, "c": 5.115, "beta": 104.05}, "sites": [["Ti", "4i", 0.3807, 0, 0.1331], ["V", "4i", 0.1425, 0, 0.3521], ["C", "2a", 0, 0, 0], ["C", "4i", 0.2478, 0, 0.7437]], "relaxed_in": "r²SCAN", "starting_structure": "a calculated one from the Alexandria database"}, "ground_state": {"method": "r²SCAN", "program": "dft", "energy_above_hull_meV_per_atom": 0, "magnetic_order": "none"}, "notes_on_the_results": {"notes": ["The free electrons' plasma energy is 3.42 eV (4.1 along b, 3.3 at 48° from a and 2.7 at 33° from c). The plasmon is given for light polarised in the direction in which the crystal conducts best. That polarisation's ε₁ first rises through zero at 0.84 eV, but with an ε₂ of 27 that is too damped to count as a plasmon. The lowest zero that is sharp, or has little loss, is the plasmon at 12.53 eV.", "For light polarised in the direction in which the crystal conducts best, the ε₂ of the transitions between bands is already over 1 at 0.3 eV, the lowest energy that is looked at, so no onset is given. A clear window, in which it stays under 1 just above the plasmon, is looked for only where the plasmon lies under 5 eV.", "The absorption of a small sphere of it in water has no strong, clear peak between 0.5 and 5 eV, but rises to 44 μm² per μm³ by 5 eV. The sphere's plasmon needs ε₁ near −3.5 and a small ε₂.", "From 3.79 eV to 5.11 eV, ε₁ is negative for one polarisation and positive for another, and that is the widest of several such stretches. But to count as hyperbolic it has to be larger in size than ε₂ in both, and no such range is 0.05 eV wide. Within that stretch it comes nearest at 4.16 eV, where ε is −2.9 + 15i at 40° from c and 1.8 + 14i along b."]}, "run_times": {"this_property": ["r²SCAN single point with independent-particle optics (7 atoms, 960 k-points, 46 empty bands): 24 min on 4 vCPUs (AMD EPYC)."]}}